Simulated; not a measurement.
{"formula": "YAlO3", "space_group": "Pnma", "property": "the elastic constants, and the bulk, shear and Young's moduli", "method": {"name": "small strains, starting from the crystal as relaxed in revTPSS", "program": "VASP 6.6.1", "run_in": "revTPSS", "as_run": ["VASP strained the relaxed crystal, in revTPSS."], "in_general": "The cell is strained slightly along each independent direction, its atoms are relaxed, and the elastic constants are read from the stresses, in the ground state's own method and magnetic order. The moduli are Hill's means for a dense polycrystal at 0 K. They say how a perfect crystal gives at first, and nothing of when it yields or breaks. Our DFT code, VASP or ABINIT gives the forces and stresses, and our own scripts fit the constants to them. Outside our DFT code they also relax the atoms, and they correct VASP's stress for its cutoff."}, "notes": ["VASP strained the relaxed crystal, in revTPSS."], "values": {"bulk_modulus_in_GPa": 199, "shear_modulus_in_GPa": 119, "Young's_modulus_in_GPa": 297}, "structure": {"cell": {"a": 5.335, "b": 7.399, "c": 5.194}, "sites": [["Y", "4c", 0.0519, 0.25, 0.4879], ["Al", "4a", 0, 0, 0], ["O", "4c", 0.4796, 0.25, 0.5829], ["O", "8d", 0.2069, 0.5437, 0.7066]], "relaxed_in": "revTPSS", "starting_structure": "a calculated one from the Materials Project"}, "notes_on_the_results": {"notes": ["Elastic constants in GPa (atoms relaxed under strains of about 1%, x along a and y in the plane of a and b): C₁₁ = 295, C₁₂ = 128, C₁₃ = 129, C₂₂ = 345, C₂₃ = 141, C₃₃ = 365, C₄₄ = 139, C₅₅ = 103, C₆₆ = 161.", "A polycrystal, by Hill's mean: bulk modulus 199 GPa, shear modulus 119 GPa, Young's modulus 297 GPa, Poisson's ratio 0.25."]}, "run_times": {"this_calculation": ["The learned potential PET-OMat, finite-difference Hessian to precondition DFT's relaxation, 7 runs (20 atoms): 11 to 15 s each on 4 vCPUs (AMD EPYC), summing to 96 s.", "VASP, revTPSS relaxation in a fixed cell for the elastic constants, 7 runs (20 atoms, 96 k-points): from 3.5 min (2 steps) to 9.0 min (3 steps) on 16 vCPUs (AMD EPYC), summing to 45 min.", "Together these used 12 vCPU-hours."]}}